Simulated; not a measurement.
{"title": "Selective deposition: binding and first reactions of TiCl₄ [titanium tetrachloride] on bare Ru(0001)", "notation": "A star marks what is bound to the surface.", "series": [{"series": "Selective deposition: TiCl₄ [titanium tetrachloride] on each surface", "what_changes": "the surface"}, {"series": "Selective deposition: each precursor on bare Ru(0001)", "what_changes": "the precursor"}], "method": {"slab": "The slab was cut from the bulk crystal, with 4 atomic layers. The lowest 2 are held at the bulk's places. For this record DFT relaxed all but the 32 held atoms of the slab's 64 (Ru₆₄), in a periodic cell of 10.79 by 10.79 Å at 120° (1.01 nm²) that is 25 Å high.", "dft": "Plane-wave PAW DFT, with a cutoff of 510 eV (around which the plane waves fade out), a 3×3 mesh of k-points shifted from Γ by 0.5 and 0.5 of a step, Gaussian smearing of 0.2 eV and a dipole correction. Each gas is one molecule in a box, at the same cutoff. Structures were converged on r²SCAN+rVV10's own forces, to 0.03 eV/Å unless a doubt says otherwise, by our optimiser, in which a learned potential only chooses the next point. Each energy is then a single point with a search for lower electronic states, magnetic ones included. The values in optB88-vdW, rev-vdW-DF2 and RPBE are such single points on r²SCAN+rVV10's structures, and not those methods' own minima or saddles. RPBE has no dispersion term, so can put a state that dispersion binds, as it does a large adsorbed molecule, far too high.", "search_for_poses": "Poses of the whole molecule were proposed by the learned potential PET-MAD-S 1.6.0 and another learned potential, from 208 starts and by brief heating. DFT relaxed 6 of the lowest. The bound state is the lowest that stayed whole, of those and of the reactions' own starts, and a lower one may exist.", "search_for_reactions": "The sorts of reaction were chosen by rule, from the molecule's groups and the face's sites. Each was searched with the potential PET-MAD (PET-MAD-S 1.6, learned from r²SCAN without spin), with D3(BJ) added, from many docked starts at a few sites of each kind and from the lowest poses, by climbing from half-made bonds and by driving them. DFT followed the likeliest paths of the likeliest sorts, going by their tops and by how firmly their products are held. A product is its own path's, and a lower one may lie at another site. A saddle has a negative curvature in DFT, and was followed down on both sides. No barrier was searched for between the gas, the bound state and a path's own start. A lower path, or another reaction altogether, may exist.", "warnings": "The optimiser's points go through the program's interface for dynamics, which can warn of a trajectory's energy whenever the search jumps to an unrelated structure. A real change of electronic state at a given structure shows against its single point, and is then listed as a doubt.", "states": "All of these are r²SCAN+rVV10's, unless a key names another method. An atom's number is its place in the cell, and a bonded neighbour is any atom within about 1.3 times the sum of the covalent radii, which at a saddle can be a mere contact. Energies count from the surface before the step, with any arriving gas far away. An imaginary wavenumber is from DFT's curvature along a direction that the optimiser's model gave, so its size is a lower limit. Where a molecule has no bound empty level, its LUMO is a state of its box. A d band's centre is taken from 10 eV below the Fermi level to 5 eV above. The dipole is the whole cell's, and is positive where its positive end is on top. Lists of vibrations hold the other atoms still, and so can give a smaller imaginary one. Positions are those of the molecule and the atoms that hold it, with the vacuum along +z."}, "known_errors": ["This method's transition states missed our check against measurements: r²SCAN+rVV10 put 18 of 19, mostly of small molecules on silicon and metals, lower against the gas than experiments do, and was off by 0.38 eV on average (76% of their mean size, or 3.7 decades in a rate at 250 °C), and rev-vdW-DF2 by 0.30 eV (59%). A second check judged r²SCAN+rVV10's mean errors by pass marks that we fixed beforehand. Its measurements are mostly of small molecules, and its desorptions mostly of weakly bound ones, near 200 K. The 55 free-energy barriers to desorption from metals were 22% off, mostly too high, which passes, but is no better than guessing one value for all (rev-vdW-DF2 was 30% off, mostly too low, and misses). Without Au and Ag r²SCAN+rVV10's error is 32%, which would miss. The 31 on bare oxides and graphite were 18% off, which passes (rev-vdW-DF2 was 29% off, and misses). The 20 prefactors of desorption were 1.5 decades off, mostly too high, which only just passes, but is no better than guessing one value for all. The 16 free-energy barriers to a first reaction on metals were 26% off, mostly too low, which misses (rev-vdW-DF2 was 26% off, mostly too low, and misses). The 14 free-energy barriers to a layer's decomposition on metals were 51% off, mostly too high, which misses, and is no better than guessing one value for all (rev-vdW-DF2 was 50% off, and misses). The worst was four times too high, in a perfect layer that left its fragments no free site, and 3 more layers gave no value. The 10 chances that a precursor reacts at a collision were 4.2 decades off, too high in 8, which misses, and is no better than guessing one value for all (rev-vdW-DF2 was 4.0 decades off, too high in 8, and misses). About half of those references are our estimates from the dose that saturates a face, whereas the calculation is for its best site. The 12 chances that H₂ or CH₄ reacts at a collision with a metal were 1.6 decades off, too high in 12, which passes (rev-vdW-DF2 was 1.0 decades off, too high in 10, and passes). The 43 full layers' densities were 27% off, which misses. On metals the outcome was right for 42 of 43 molecules that react on heating, and 18 of 27 that leave whole, which misses. Another 5 of its slowest cases hadn't ended. No rate was checked for a precursor of Mo, Ru or Hf, on a native oxide, or for any precursor on a layer.", "In r²SCAN+rVV10, 39 bound states moved by 0.02 eV on average (1% of the binding), and by 0.2 eV at most. The tops of 34 fastest reactions moved by 0.11 eV (11% of the barrier): four were lower by 0.1 to 0.5 eV, and three were higher, the worst by 0.8 and 1.2 eV. Once a slower reaction's top fell by 0.5 eV, which made it the fastest. Both searches share their potentials and their rules for sites, so they can miss the same path.", "Outside the rates, energies are electronic ones, extrapolated to no smearing, with no zero-point, thermal or entropy terms and no spin–orbit coupling. They hold for this slab and coverage, and the slab's size wasn't varied for this case.", "The face is one ideal slab, without steps, defects or impurities other than any that its description names, and it carries one such molecule in each cell.", "These are calculated steps on ideal slabs, and no forecast of whether or where a film grows, even where the methods agree. A rule that we built on such steps called 22 of 50 published cases of selective deposition rightly (44%), where always saying “no selectivity” gets 25."], "binding": {"value": {"quantity": "adsorption energy, which is negative where it binds. With its sign turned it's the barrier to desorption, if none lies in the way of adsorption", "eV": {"r²SCAN+rVV10": -3.53, "optB88-vdW": -2.89, "rev-vdW-DF2": -2.96, "RPBE": -0.9}, "agreement": "The slab's 3 methods with dispersion agree on the sign, and span 0.64 eV, or 18% of r²SCAN+rVV10's value. RPBE, without dispersion, has the same sign as r²SCAN+rVV10."}, "relaxed_poses_above_the_lowest_in_r²SCAN+rVV10_eV": "0.00, 0.00, 0.00, 0.05, 0.07, 0.10. These are the relaxations' own energies, before any search for a lower magnetic state.", "held_by": "1 bond between its Ti and the face's Ru and 6 bonds between its Cl and the face's Ru", "shortest_distances_Å": {"its Ti to the face's Ru": 2.19, "its Cl to the face's Ru": 2.5}, "its_most_stretched_bond": "Ti–Cl, by 14%", "states": {"the surface alone": {"bonded_neighbours_Å": {"Ru53": "9 Ru at 2.57 to 2.70", "Ru57": "9 Ru at 2.57 to 2.70"}, "bader_charges_e": {"Ru53": -0.06, "Ru57": -0.06}, "work_function_eV": 5.15, "d_band_centres_from_the_fermi_level_eV": {"Ru53": -1.65, "Ru57": -1.65}, "dipole_e_Å": 0.02}, "the free molecule": {"bonded_neighbours_Å": {"Ti65": "Cl69 2.17, Cl67 2.17, Cl66 2.17, Cl68 2.17", "Cl67": "Ti65 2.17"}, "bader_charges_e": {"Ti65": 2.03, "Cl67": -0.51}, "homo_lumo_gap_eV": {"r²SCAN+rVV10": 4.07}}, "the bound molecule": {"bonded_neighbours_Å": {"Ru53": "Ti65 2.19, 9 Ru at 2.56 to 2.73", "Ru57": "Cl67 2.50, 9 Ru at 2.60 to 2.75", "Ti65": "Ru53 2.19, Cl66 2.40, Cl67 2.40, Cl69 2.46, Cl68 2.47", "Cl67": "Ti65 2.40, Ru57 2.50"}, "bader_charges_e": {"Ru53": -0.31, "Ru57": 0.1, "Ti65": 1.64, "Cl67": -0.6, "sum over the atoms from the gas": -0.73}, "work_function_eV": 4.85, "dipole_e_Å": 0.16}}, "vibrations": {"method": "r²SCAN+rVV10, harmonic, with imaginary wavenumbers written as negative", "moving_atoms": "Cl4Ti", "zero_point_energy_less_the_reactants_eV": 0.01, "wavenumbers_per_cm": [314, 293, 265, 245, 217, 181, 174, 168, 150, 147, 134, 121, 70, 60, 59]}, "positions_Å": "Ru49 1.33 0.78 12.36; Ru52 2.70 -1.59 12.32; Ru53 4.04 0.79 12.24; Ru54 2.71 3.15 12.33; Ru56 5.39 -1.58 12.32; Ru57 6.75 0.78 12.37; Ru58 5.37 3.15 12.33; Ti65 4.04 0.69 14.42; Cl66 1.68 0.72 14.84; Cl67 6.41 0.74 14.84; Cl68 4.04 3.16 14.53; Cl69 4.05 -1.77 14.51"}, "reactions": [{"sort": "scission of its Ti–Cl bond", "equation": "TiCl₄ → TiCl₃* + Cl*", "reacting_bonds": {"where_the_path's_search_began": "with only the ligand brought to a Ru atom bonded to nine Ru", "bonds_to_break": ["Ti65–Cl66"], "pairs_that_the_search_drew_together": ["Cl66–Ru49"]}, "outcome": "One saddle was found on the path.", "doubts": ["Some of these results are doubtful; see the notes after them."], "values": [{"quantity": "barrier, from the bound molecule to the highest saddle", "eV": {"r²SCAN+rVV10": 0.2, "optB88-vdW": 0.22, "rev-vdW-DF2": 0.19, "RPBE": 0.15}, "agreement": "The slab's 3 methods with dispersion span 0.03 eV, or 15% of r²SCAN+rVV10's value."}, {"quantity": "energy of the highest saddle, from the reactants apart", "eV": {"r²SCAN+rVV10": -3.33, "optB88-vdW": -2.67, "rev-vdW-DF2": -2.77, "RPBE": -0.75}, "agreement": "The slab's 3 methods with dispersion agree on the sign, and span 0.66 eV, or 20% of r²SCAN+rVV10's value. RPBE, without dispersion, has the same sign as r²SCAN+rVV10."}, {"quantity": "reaction energy with all the products on the surface, from the reactants apart", "eV": {"r²SCAN+rVV10": -3.55, "optB88-vdW": -2.93, "rev-vdW-DF2": -2.99, "RPBE": -1.07}, "agreement": "The slab's 3 methods with dispersion agree on the sign, and span 0.62 eV, or 17% of r²SCAN+rVV10's value. RPBE, without dispersion, has the same sign as r²SCAN+rVV10."}], "states": [{"state": "the path's start", "is": "a minimum", "energy_eV": -3.47, "lengths_Å": {"Ti65–Cl66": 2.74, "Cl66–Ru49": 2.45}, "bonded_neighbours_Å": {"Ru49": "Ti65 2.40, Cl66 2.45, 9 Ru at 2.59 to 2.81", "Ti65": "Cl68 2.36, Cl67 2.36, Cl69 2.64, Cl66 2.74, Ru52 2.40, Ru49 2.40, Ru64 3.03, Ru53 3.07", "Cl66": "Ru49 2.45, Ru50 2.58, Ru54 2.64, Ti65 2.74"}, "bader_charges_e": {"Ru49": -0.1, "Ti65": 1.59, "Cl66": -0.54, "sum over the atoms from the gas": -0.71}, "work_function_eV": 4.72, "dipole_e_Å": 0.23, "other_bonds_since_the_reactants": "Ru49–Ti65, Ru50–Cl66, Ru51–Cl69, Ru52–Ti65, Ru52–Cl69, Ru53–Ti65, Ru53–Cl68, Ru54–Cl66 and 3 more formed, and Ti65–Cl69 parted"}, {"state": "the saddle", "is": "a saddle", "energy_eV": -3.33, "lengths_Å": {"Ti65–Cl66": 3.26, "Cl66–Ru49": 2.44}, "imaginary_wavenumber_per_cm": 80, "bonded_neighbours_Å": {"Ru49": "Cl66 2.44, 9 Ru at 2.60 to 2.79, Ti65 2.69", "Ti65": "Ru52 2.27, Ru49 2.69, Ru53 3.06, Ru64 3.15, Cl67 2.34, Cl68 2.35, Cl69 2.48", "Cl66": "Ru49 2.44, Ru50 2.47, Ru54 2.54"}, "bader_charges_e": {"Ru49": -0.05, "Ti65": 1.6, "Cl66": -0.5, "sum over the atoms from the gas": -0.69}, "work_function_eV": 4.8, "dipole_e_Å": 0.19, "other_bonds_since_the_reactants": "Ru50–Cl66, Ru51–Cl69, Ru52–Ti65, Ru52–Cl69, Ru53–Ti65, Ru53–Cl68, Ru54–Cl66, Ru64–Ti65 and 1 more formed"}, {"state": "the path's end", "is": "a minimum", "energy_eV": -3.55, "lengths_Å": {"Ti65–Cl66": 4.18, "Cl66–Ru49": 2.48}, "bonded_neighbours_Å": {"Ru49": "Cl66 2.48, 9 Ru at 2.56 to 2.74", "Ti65": "Ru52 2.19, Cl67 2.33, Cl68 2.33, Cl69 2.33", "Cl66": "Ru50 2.45, Ru49 2.48, Ru54 2.49"}, "bader_charges_e": {"Ru49": 0.09, "Ti65": 1.64, "Cl66": -0.48, "sum over the atoms from the gas": -0.66}, "work_function_eV": 4.81, "dipole_e_Å": 0.18, "other_bonds_since_the_reactants": "Ru50–Cl66, Ru51–Cl69, Ru52–Ti65, Ru53–Cl68, Ru54–Cl66 and Ru64–Cl67 formed"}], "vibrations_at_its_top": {"method": "r²SCAN+rVV10, harmonic, with imaginary wavenumbers written as negative", "moving_atoms": "Cl4Ti", "zero_point_energy_less_the_reactants_eV": -0.01, "wavenumbers_per_cm": [365, 299, 249, 241, 219, 176, 166, 159, 147, 118, 104, 81, 65, 28, -63]}, "positions_Å": {"the saddle": "Ru49 1.34 0.84 12.37; Ru50 -0.01 3.11 12.29; Ru51 4.02 -3.86 12.34; Ru52 2.71 -1.59 12.27; Ru53 4.08 0.79 12.37; Ru54 2.68 3.15 12.32; Ru64 -0.03 -1.56 12.38; Ti65 2.30 -0.73 14.33; Cl66 1.26 2.36 14.27; Cl67 0.14 -1.44 14.90; Cl68 4.12 0.66 14.86; Cl69 3.64 -2.80 14.63", "the path's end": "Ru49 1.33 0.81 12.30; Ru50 0.00 3.10 12.30; Ru51 4.03 -3.89 12.35; Ru52 2.70 -1.56 12.29; Ru53 4.08 0.76 12.35; Ru54 2.68 3.13 12.32; Ru64 -0.01 -1.56 12.36; Ti65 2.72 -1.57 14.49; Cl66 1.30 2.36 14.23; Cl67 0.43 -1.57 14.90; Cl68 4.09 0.27 14.88; Cl69 3.78 -3.61 14.89"}, "notes_on_the_results": {"doubts": ["At the path's start Ti65–Cl66 parted already. No saddle was located for that, and one may lie higher.", "By the path's start, Ru49–Ti65, Ru51–Cl69, Ru52–Ti65, Ru52–Cl69, Ru53–Ti65, Ru63–Cl69 and Ru64–Ti65 formed, and Ti65–Cl69 parted too. The energies include that."]}}], "rates": {"about": "Rates are by transition-state theory, from each named method's energies on r²SCAN+rVV10's structures, with a value for each temperature. The spread is the range of the methods' logarithms. rev-vdW-DF2 and optB88-vdW are close kin, so their agreement shows little. Gases are ideal, with their translation, rigid rotation, symmetry number and spin. Calculated vibrations are r²SCAN+rVV10's harmonic ones, of the whole molecule and of the surface's light atoms that it engages. A small imaginary one counts as real, and any under 50 cm⁻¹ is raised to that. Every site is taken to cover 0.2 nm², to match the calculated one, to ignore its neighbours and to trap each molecule that strikes it while it's empty. Desorption follows from that by detailed balance. “At once” marks a constant over kT/h, about 10¹³ s⁻¹, where this theory fails and no spread is given. A reaction's rate is how fast an unreacted site is converted for good, if that were its only reaction. A product can fall back until its by-product leaves, or until a further step uses it up, which is assumed to take a second. Only the time that a site spends unreacted is counted, so a rate can exceed that step's. The rate includes the wait for a molecule, so it can't exceed the collisions, and methods that all reach that limit may still differ on the barrier. Tunnelling, other conformers and a weakly bound molecule's free gliding are left out, so the spread isn't the whole error. These are single steps on an ideal face, and not rates of growth.", "celsius": [150, 250, 350, 450], "gas_pressure_Pa": 10, "log10_collisions_with_a_site_per_second": [4.3, 4.2, 4.2, 4.2], "the_whole_molecule": {"vibrations": "calculated", "entropy_of_adsorption_J_per_mol_K_at_250_C_and_1_bar": -176, "desorption": {"log10_prefactor_per_second_at_250_C": 17.2, "arrhenius_activation_energy_eV_at_250_C": {"r²SCAN+rVV10": 3.43, "rev-vdW-DF2": 2.86, "optB88-vdW": 2.79}, "log10_rate_constant_per_second": {"r²SCAN+rVV10": [-23.6, -15.8, -10.5, -6.7], "rev-vdW-DF2": [-16.8, -10.3, -5.9, -2.8], "optB88-vdW": [-16.0, -9.7, -5.4, -2.3], "spread": [7.6, 6.1, 5.1, 4.4]}}, "log10_share_of_sites_taken_if_it_did_not_react": {"r²SCAN+rVV10": [0.0, 0.0, 0.0, 0.0], "rev-vdW-DF2": [0.0, 0.0, 0.0, 0.0], "optB88-vdW": [0.0, 0.0, 0.0, 0.0], "spread": [0.0, 0.0, 0.0, 0.0]}}, "reactions": [{"equation": "TiCl₄ → TiCl₃* + Cl*", "note": "By r²SCAN+rVV10 at 150 °C its product mostly falls back, so its rate rests on the assumed further step, and would be higher if that is quicker, as when its parts move apart on the metal or one of them desorbs.", "vibrations": "calculated", "over_its_transition_state_from_the_bound_molecule": {"log10_prefactor_per_second_at_250_C": 12.8, "arrhenius_activation_energy_eV_at_250_C": {"r²SCAN+rVV10": 0.2, "rev-vdW-DF2": 0.19, "optB88-vdW": 0.22}, "log10_rate_constant_per_second": {"r²SCAN+rVV10": [10.4, 10.8, 11.1, 11.4], "rev-vdW-DF2": [10.5, 10.9, 11.2, 11.4], "optB88-vdW": [10.2, 10.7, 11.0, 11.2], "spread": [0.3, 0.2, 0.2, 0.2]}}, "log10_reverse_rate_constant_per_second": {"r²SCAN+rVV10": [9.5, 10.0, 10.4, 10.6], "rev-vdW-DF2": [9.5, 10.0, 10.4, 10.6], "optB88-vdW": [9.1, 9.7, 10.1, 10.4], "spread": [0.4, 0.3, 0.3, 0.2]}, "log10_rate_of_first_reaching_its_product_per_site_per_second": {"r²SCAN+rVV10": [4.3, 4.2, 4.2, 4.2], "rev-vdW-DF2": [4.3, 4.2, 4.2, 4.2], "optB88-vdW": [4.3, 4.2, 4.2, 4.2], "spread": [0.0, 0.0, 0.0, 0.0]}, "log10_rate_per_site_per_second": {"r²SCAN+rVV10": [0.8, 0.8, 0.8, 0.7], "rev-vdW-DF2": [1.0, 0.9, 0.9, 0.8], "optB88-vdW": [1.1, 1.0, 0.9, 0.9], "spread": [0.3, 0.2, 0.1, 0.2]}}]}, "run_times": ["placing of the adsorbate's starts, by geometry alone: 3 s on 4 vCPUs (Intel Xeon).", "relaxations with a learned potential, and not DFT, 2 runs (69 atoms): 2 to 42 s each on one shared H100.", "anneals by molecular dynamics, and relaxations with a learned potential, and not DFT, 2 runs (69 atoms): 40 to 72 s each on one shared H100.", "search for poses with the learned potential PET-MAD-S 1.6.0 and D3 (69 atoms): 876 s on 16 vCPUs (AMD EPYC).", "r²SCAN+rVV10 relaxation, with the learned potential PET-MAD choosing the steps, 7 runs (64 to 69 atoms): 82 to 994 s each on 16 vCPUs (AMD EPYC, Intel Xeon).", "r²SCAN+rVV10 single point, with a search for lower electronic states, 5 runs (64 to 69 atoms): 472 to 2,558 s each on 16 vCPUs (AMD EPYC, Intel Xeon).", "r²SCAN+rVV10 relaxation of a molecule in the DFT code, with the learned potential PET-MAD choosing the steps (5 atoms): 19 s on 8 vCPUs (AMD EPYC).", "r²SCAN+rVV10 single point of a molecule in the DFT code, with a search for lower electronic states (5 atoms): 26 s on 8 vCPUs (AMD EPYC).", "search for the step's paths with the learned potential PET-MAD and D3(BJ) (69 atoms): 1,278 s on 32 vCPUs (AMD EPYC).", "r²SCAN+rVV10 search for saddles and their ends in the DFT code, with the learned potential PET-MAD choosing the steps (69 atoms): 5,779 s on 32 vCPUs (Intel Xeon).", "rev-vdW-DF2 single point of a molecule in the DFT code, with a search for lower electronic states (5 atoms): 15 s on 8 vCPUs (AMD EPYC).", "optB88-vdW single point of a molecule in the DFT code, with a search for lower electronic states (5 atoms): 17 s on 8 vCPUs (AMD EPYC).", "RPBE single point of a molecule in the DFT code, with a search for lower electronic states (5 atoms): 11 s on 8 vCPUs (AMD EPYC).", "rev-vdW-DF2 single point, with a search for lower electronic states, 2 runs (64 to 69 atoms): 245 to 788 s each on 16 vCPUs (AMD EPYC, Intel Xeon).", "optB88-vdW single point, with a search for lower electronic states, 2 runs (64 to 69 atoms): 218 to 958 s each on 16 vCPUs (AMD EPYC, Intel Xeon).", "RPBE single point, with a search for lower electronic states, 2 runs (64 to 69 atoms): 271 to 1,294 s each on 16 vCPUs (AMD EPYC, Intel Xeon).", "rev-vdW-DF2 single points on 3 structures in the DFT code, with a search for lower electronic states (69 atoms): 4,050 s on 16 vCPUs (Intel Xeon).", "optB88-vdW single points on 3 structures in the DFT code, with a search for lower electronic states (69 atoms): 1,086 s on 16 vCPUs (AMD EPYC).", "RPBE single points on 3 structures in the DFT code, with a search for lower electronic states (69 atoms): 934 s on 16 vCPUs (AMD EPYC).", "r²SCAN+rVV10 force constants by finite differences in the DFT code, 3 runs (69 atoms): 1,186 to 3,035 s each on 16 vCPUs (AMD EPYC, Intel Xeon).", "r²SCAN+rVV10 force constants by finite differences in the DFT code (5 atoms): 113 s on 8 vCPUs (AMD EPYC)."]}